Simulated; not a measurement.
{"formula": "ZnCl2", "space_group": "Pna2_1", "property": "second-order optical susceptibility", "method": {"name": "r²SCAN perturbation theory to third order, for the electrons at low frequency with the ions held, on the structure from r²SCAN+rVV10", "program": "The DFT code, with our own scripts for the figures over directions", "known_error": "In our tests on 17 crystals with gaps over 1.5 eV in r²SCAN, a main entry was typically 15% from the one measured with infrared light and at worst 3 times it, in NaNO₂, and small entries were far rougher."}, "notes": ["The response has local fields but no excitons, and keeps r²SCAN's own gap, which is about 4.7 eV on its k-mesh, though a mesh can miss the band edges.", "d is half of χ⁽²⁾, in Voigt's notation with x, y and z along a, b and c. Symmetry, and Kleinman's at low frequency, gives the entries that aren't listed, and all change sign in the inverted crystal.", "A powder's d is Kurtz and Perry's root mean square over orientations, which ignores phase matching. The largest d is a size, without its sign.", "Miller's ratio is the powder's d over the cube of the mean linear susceptibility.", "The remaining notes are on the crystal's structure and ground state.", "The gap of a halide in r²SCAN+rVV10 is typically 25 to 35% too narrow, by our tests."], "structure": {"cell": {"a": 6.367, "b": 7.518, "c": 6.055}, "sites": [["Zn", "4a", 0.0839, 0.125, 0], ["Cl", "4a", 0.0751, 0.1259, 0.3755], ["Cl", "4a", 0.0807, 0.6268, 0.3744]], "relaxed_in": "r²SCAN+rVV10", "starting_structure": "a calculated one from the Materials Project"}, "values": {"powder_d_pm_per_V": 0.86, "largest_d_with_pump_and_harmonic_polarised_alike_pm_per_V": 1.53, "light_polarised_for_that_d": "along c", "d_pm_per_V": {"d33": 1.53, "d31": -0.86, "d32": -0.73}, "refractive_indices_for_light_polarised": {"along a": 1.732, "along b": 1.714, "along c": 1.735}, "miller_ratio_pm_per_V": 0.11}, "measured": ["Measured on ZnCl2 (phase not stated): refractive index 1.681 (at 589 nm, in the basal plane, hexagonal crystals).", "Measured on ZnCl2 (phase not stated): refractive index 1.713 (single crystal, at 589.3 nm, along c, birefringent uniaxial form).", "Measured on ZnCl2 (α, I-42d): refractive index 1.687 (at 589 nm, in the basal plane).", "Measured on ZnCl2 (phase not stated): refractive index 1.713 (at 589 nm, along c, hexagonal crystals).", "Measured on ZnCl2 (phase not stated): refractive index 1.687 (single crystal, at 589 nm, in the basal plane, 298 K).", "Measured on ZnCl2 (phase not stated): refractive index 1.713 (single crystal, at 589 nm, along c, 298 K)."], "ground_state": {"method": "r²SCAN+rVV10", "program": "dft", "energy_above_hull_meV_per_atom": 0, "magnetic_order": "none"}, "run_times": {"this_property": ["r²SCAN DFPT Raman tensors and χ⁽²⁾ with their ground state (12 atoms, 18 k-points, 48-point k-mesh for the density and further k-points of its own for the field's response): 98 s on 16 vCPUs (Intel Xeon)."]}}